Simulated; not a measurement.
{"formula": "Y3NiIn3Sn2", "space_group": "P-62m", "property": "Mössbauer parameters", "of": {"nucleus": "119Sn"}, "method": {"name": "r²SCAN", "program": "dft", "known_error": "In our tests its isomer shifts missed 27 measured ones by 0.12 mm/s on average, and its splittings were typically a quarter off, and too large for tin(II)."}, "notes": ["The parameters are for atoms at rest. Velocities are for the γ ray of 23.87 keV. The splitting has the sign of eQVzz, for the excited level's tabulated quadrupole moment Q of −132 mb (Stone, IAEA, INDC(NDS)-0833, 2021).", "The hyperfine field rests on the calculated magnetic order, leaves out its orbital and dipolar parts, and isn't given as a value. At Sb in Pd₂MnSb it was 15% too large (Phys. Rev. C 13, OSTI 7362589).", "The isomer shift is against CaSnO₃ or SnO₂, from the density at the nucleus by a straight line that is fitted to the measured shifts of 27 sites. How well it ranks similar crystals hasn't been tested.", "Spin–orbit coupling is left out, which can move the gradients at and beside In and Sn. In our tests it moved some heavy elements' by next to nothing, and Bi's in Bi₂Se₃ by over half.", "The gradients are those of the magnetic state, whose order, uneven filling of the orbitals or slight distortion can give a site a gradient or an asymmetry that the structure's symmetry forbids."], "caution": "The crystal's structure or ground state is in some doubt; see the notes after the results.", "values": {"sites": {"Sn": {"isomer_shift_mm_per_s": 1.84, "quadrupole_splitting_mm_per_s": 1.3, "Vzz_1e21_V_per_m2": -15.7, "asymmetry": 0.01, "Vzz_axis": "along c", "contact_hyperfine_field_T": null}}}, "structure": {"cell": {"a": 7.567, "c": 4.323}, "sites": [["Y", "3f", 0.3842, 0, 0], ["Ni", "1a", 0, 0, 0], ["In", "3g", 0.7694, 0, 0.5], ["Sn", "2d", "1/3", "2/3", 0.5]], "relaxed_in": "r²SCAN", "starting_structure": "a calculated one from the Alexandria database"}, "ground_state": {"method": "r²SCAN", "program": "dft", "energy_above_hull_meV_per_atom": 20, "magnetic_order": "antiferromagnetic"}, "notes_on_the_results": {"notes": ["At Sn the calculation gives a contact hyperfine field of size 0.5 T.", "By Löwdin's projections, Sn's valence shell holds 1.28 s and 3.07 p electrons, of which the p orbital along the axis of Vzz holds 1.17 electrons, and the two across it 0.95 each on average. These counts move charge from anions to cations, so they compare only between sites with like neighbours, and to about 0.03 electron. In our tests such counts followed large changes of a gradient, but not always those of about 10%. In a few test crystals an s electron was worth about +3.6 mm/s of shift, and a p electron −0.4.", "The remaining notes are on the crystal's structure and ground state.", "DFT often gives a metal weak moments that the real one lacks, so this one's may not be real."]}, "run_times": {"this_property": ["r²SCAN single point with electric field gradients, 2 runs (18 atoms, spin-polarised): 69 s (210 k-points) and 2.2 min (448 k-points) on 16 vCPUs (AMD EPYC).", "r²SCAN single point (18 atoms, 288 k-points, spin-polarised): 1.8 min on 16 vCPUs (AMD EPYC).", "Together these used 83 vCPU-minutes."]}}